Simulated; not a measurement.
{"fragment": "HF", "formula": "HF", "covered_by": "CO*, 4 in the cell, or 3.9 a nm²", "face": "Ru(0001)", "about": "Part of a network of reactions for the thermal atomic layer deposition of Ru on itself. The slab was cut from the crystal at rev-vdW-DF2's lattice (a = 2.711, c = 4.276 Å), and is 6.4 Å thick, with its lowest 50% of atoms held. In rev-vdW-DF2's tests of this slab with Cl, CO and an adatom, a finer k-mesh than the energies' moved an energy of adsorption by up to 0.01 eV (0.5%), a wider cell (where the site was the same) by 0.01 eV (0.6%), and more held layers by 0.07 eV (3.3%), where the percentages are of those energies' mean size.", "method": "Plane-wave PAW DFT in our DFT code. rev-vdW-DF2 made the structures and vibrations, from starts that learned potentials proposed, and r²SCAN+rVV10, optB88-vdW and RPBE are single points on those structures. optB88-vdW is close kin to rev-vdW-DF2, so their agreement shows little. RPBE has no dispersion, so it binds large fragments too weakly, to the slab and to each other. A star marks what is adsorbed. Energies are electronic, with no zero-point energy unless they say so. PET-MAD ran with D3 dispersion. The slab is Ru64, with its lowest 32 atoms held, in a cell of 1.02 nm² by 22.5 Å, with a dipole correction. Its k-mesh is 2×2 shifted for structures and 3×3 shifted for energies, which are extrapolated from a Gaussian smearing of 0.2 eV. Each energy had a search for lower electronic states. rev-vdW-DF2's also tested for a magnet, and the other methods have spin only where it found one. In a bond or a structure the slab's atoms are marked (s) and the layer's (l), and z is from the slab's highest atom under the layer alone. Atoms count as bonded within 1.22 times the sum of their covalent radii plus 0.1 Å, and hollows of different stacking aren't told apart. Wavenumbers are with the slab held still, so by the reduced mass the stretch of a bond to one of its atoms is too low, by up to about half where that atom is much the lighter. The layer is held still too, so the stretch of a heavy atom's bond to one of its light atoms can be several times too low. The layer's copies are spectators, and whatever the equation names is added to them. Every structure has that same count, which stay whole on the slab but are arranged anew, and its energy is taken against the layer alone, as its own search arranged it, which needn't be the lowest way. What is added can squeeze the spectators into the rest of a small cell, which can cost more than on a wide face at this coverage. Only a metal atom that is added, bare or in a complex, may bond to spectators, and not if one of its ligands is their like. Any other bond to one counts as another species, and so as another step. Whether such a layer would form, or last at a process's temperature, isn't tested here.", "the_layer_alone_in_rev-vdW-DF2": {"copies_by_their_bonds": {"C to 1 Ru": 4}}, "known_errors": ["Against 9 binding energies of H, O and small molecules on Ru, Rh and Ir, derived from measurements, the mean absolute error was 0.33 eV (29% of the mean size) in rev-vdW-DF2, 0.49 (43%) in r²SCAN+rVV10, 0.33 (29%) in optB88-vdW and 0.29 (25%) in RPBE. In rev-vdW-DF2, all of them were too strong. RPBE's error is mostly that of NH₃ and two alkanes, which it binds too weakly or not at all. In rev-vdW-DF2, 7 differences between them of over 0.2 eV (0.61 on average) were 25% off, and 100% had the right sign. So rev-vdW-DF2 missed our pass mark (0.2 eV and 25%, with differences under 50% off and 85% right in sign). Trends between faces are barely tested. No measured case had a halogen, a precursor or a large ligand, or was on Mo or a compound.", "That check is of clean faces. Among spectators only two values were checked, water's binding among O on Ru and CO's barrier to burning among O on Rh (with 0.44 of a layer, against the measured 0.5), and the mean absolute error was 0.18 eV (20% of the mean size) in rev-vdW-DF2, 0.33 (37%) in r²SCAN+rVV10, 0.18 (21%) in optB88-vdW and 0.27 (30%) in RPBE. These are too few for a pass.", "A lower arrangement may exist. A fragment that is no step's reactant has seldom had such a start.", "Of 161 random states and tops on covered faces, a search twice as long from another seed found one lower by over 0.1 eV for 29 (18%), by 1.12 eV at most, and only a higher one for 25. It found one for 1 of the 2 that had none.", "In 14 random cases with no spin in the narrower cells, VASP's r²SCAN+rVV10 gave the saddles' heights over their two ends within 0.008 eV of this program's on average (1.0% of their mean size), and 0.04 eV at worst."], "search": "The learned potential PET-MAD relaxed 56 starts, and then 32 changes to the lowest. Another learned potential relaxed the lowest again. DFT relaxed 5 of the proposed structures.", "reaction": "HF(g) → HF*", "its_energy_eV": {"covered": {"rev-vdW-DF2": -0.44, "r²SCAN+rVV10": -0.55, "optB88-vdW": -0.41, "RPBE": 0.13, "range": "0.68 eV, 178% of their mean size (0.14 eV without RPBE)", "signs": "differ, but only by RPBE's"}, "clean": {"rev-vdW-DF2": -0.22, "r²SCAN+rVV10": -0.33, "optB88-vdW": -0.23, "RPBE": 0.04}}, "rise_from_the_clean_face_eV": {"rev-vdW-DF2": -0.22, "r²SCAN+rVV10": -0.23, "optB88-vdW": -0.18, "RPBE": 0.09, "range": "0.32 eV, 178% of their mean size (0.05 eV without RPBE)", "signs": "differ, but only by RPBE's"}, "in_rev-vdW-DF2": {"bonded": "F to 1 Ru", "bonded_on_the_clean_face": "no bond to the slab", "bonds_to_the_slab_Å": {"F1–Ru(s)": [2.38]}, "own_bonds_Å": {"F1–H2": 0.98}, "bader_charge_e": -0.02, "bader_charges_e": {"F1": -0.73, "H2": 0.71}, "work_function_eV": {"the_layer_alone": 5.94, "with_it": 5.93}, "wavenumbers_cm-1": "84 164 206 743 939 2918", "to_the_nearest_spectators_Å": ["H2–O(l) 1.62", "H2–C(l) 4.60", "F1–C(l) 4.62"], "structure_Å": "F1 0.00 0.00 2.28; H2 0.83 -0.49 2.49; Ru(s) -0.20 0.14 -0.08; O(l) 2.22 -1.31 2.44; C(l) 2.51 -4.73 1.88; C(l) 3.87 2.49 1.89"}, "notes": ["HF* is bound differently on the clean face (no bond to the slab), so the two faces' values are of unlike states."], "run_times": ["a search for a fragment's layers with the learned potential PET-MAD (104 atoms): 2,716 s on 16 vCPUs (AMD EPYC).", "anneals by molecular dynamics, and relaxations with a learned potential, and not DFT (72 atoms): 202 s on one shared H100.", "relaxations with a learned potential, and not DFT, 2 runs (72 to 74 atoms): 1 to 3 s each on one shared H100.", "rev-vdW-DF2 relaxation of a slab in our DFT code, 9 runs (72 to 74 atoms): 74 to 526 s each on 16 vCPUs (AMD EPYC, Intel Xeon).", "rev-vdW-DF2 single point on a slab in our DFT code, with a search for lower electronic states, 3 runs (72 to 74 atoms): 20 to 278 s each on 16 vCPUs (AMD EPYC, Intel Xeon).", "a search for a fragment's poses with the learned potential PET-MAD (66 atoms): 107 s on 16 vCPUs (AMD EPYC).", "a search for a fragment's poses among spectators with the learned potential PET-MAD (74 atoms): 473 s on 16 vCPUs (Intel Xeon).", "r²SCAN+rVV10 single point on a slab in our DFT code, with a search for lower electronic states, 2 runs (72 to 74 atoms): 102 to 199 s each on 16 vCPUs (AMD EPYC, Intel Xeon).", "optB88-vdW single point on a slab in our DFT code, with a search for lower electronic states, 2 runs (72 to 74 atoms): 41 to 85 s each on 16 vCPUs (AMD EPYC, Intel Xeon).", "RPBE single point on a slab in our DFT code, with a search for lower electronic states, 2 runs (72 to 74 atoms): 32 to 94 s each on 16 vCPUs (AMD EPYC, Intel Xeon).", "rev-vdW-DF2 force constants of an adsorbate by finite differences in our DFT code (74 atoms): 154 s on 16 vCPUs (AMD EPYC)."]}